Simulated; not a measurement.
{"formula": "Tl4Sc3USe8", "space_group": "R-3m", "property": "band gap", "method": {"name": "HSE06, without phonons or spin–orbit coupling", "program": "dft", "known_error": "We have no test on such magnets, and in our tests on four magnetic dioxides of actinides HSE06 missed the measured gap by 0.3 eV on average."}, "notes": ["Spin–orbit coupling, which is left out, may narrow or close this gap.", "In our tests on 202 insulators with thallium, it took 0.15 eV off the gap in the median, and up to 1.0.", "HSE06 with spin–orbit coupling isn't set up here for magnets.", "The remaining notes are on the crystal's structure and ground state.", "A partly filled 5f shell has several states in r²SCAN, and a calculation can end in one that is up to 0.1 eV per atom above the lowest, with another gap and another ranking of the magnetic orders.", "The ground state's moments on uranium are the spins alone, without the orbital moments that spin–orbit coupling brings. The real moments on uranium, and their order, may be quite different, or they may vanish.", "r²SCAN puts the filled 5f levels of uranium too high and the empty ones too low, so the real gap may be much wider than r²SCAN's.", "The ground state's band edges weren't searched for again with spin–orbit coupling, so its gap with that may be too wide. The ground state's two gaps alone don't show whether spin–orbit coupling has inverted the bands.", "r²SCAN+rVV10 can choose the wrong magnetic order, or give one to a crystal that really has none."], "values": {"band_gap_eV": 0.76, "gap_type": null, "least_direct_gap_eV": null, "band_gap_with_spin_orbit_eV": null}, "structure": {"cell": {"a": 8.01, "c": 23.114}, "sites": [["Tl", "3a", 0, 0, 0], ["Tl", "9e", 0.5, 0, 0], ["Sc", "9d", 0.5, 0, 0.5], ["U", "3b", 0, 0, 0.5], ["Se", "6c", 0, 0, 0.2312], ["Se", "18h", 0.1588, 0.8412, 0.0996]], "relaxed_in": "r²SCAN+rVV10", "starting_structure": "a calculated one from the Alexandria database"}, "ground_state": {"method": "r²SCAN+rVV10", "program": "dft", "energy_above_hull_meV_per_atom": 18, "band_gap_eV": 0.23, "band_gap_with_spin_orbit_eV": 0.06, "magnetic_order": "antiferromagnetic"}, "notes_on_the_results": {"notes": ["Whether the gap is direct is left open, since the calculated cell, of 32 atoms, is nearly 8 copies of a smaller one, whose bands it folds together."]}, "run_times": {"this_property": ["HSE06 single point with band energies, 3 runs (32 atoms, 9 k-points, spin-polarised): from 22 min (bands at 6 k-points) to 34 min (bands at 5 k-points) on 32 vCPUs (Intel Xeon), summing to 88 min.", "PBEsol+U single point (32 atoms, 4 k-points, spin-polarised): 7.2 min on 16 vCPUs (Intel Xeon).", "PBEsol+U single point (32 atoms, 4 k-points, spin-polarised): 59 s on 4 vCPUs (Intel Xeon).", "PBEsol+U search for the lowest filling of the orbitals (32 atoms, 4 k-points, spin-polarised, light settings): 7.4 min on 16 vCPUs (Intel Xeon).", "Together these used 51 vCPU-hours."]}}